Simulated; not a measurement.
{"material": "Pt₇Cu on GaAs(110)", "family": "metallic compounds on III–V and II–VI semiconductors", "design": {"semiconductor": "GaAs", "face": "(110)", "contact": "Pt7Cu"}, "name": "Pt₇Cu on GaAs(110)", "semiconductor": "GaAs", "semiconductor_face": "(110)", "contact": "Pt7Cu", "contact_structure": "relaxed from COD 9017665", "contact_space_group": "Fm-3m", "spin": "none, so any magnetic order is left out", "terminating_element": null, "segregated_element": null, "method": "Periodic cells of alternating semiconductor and contact, each with two interfaces and its own orientation of the contact, which takes the strain. The learned potential PET-MAD chose each cell's endings and arrangement. Our DFT code then relaxed all but the semiconductor's middle in r²SCAN (PAW, 480 eV). A barrier joins r²SCAN's Fermi level to the bulk's HSE06 band edges through the electrostatic potential in that middle, with spin–orbit coupling in the valence edge. It and the interface energy are means of the cell's two interfaces. The interface energy is against the bulk semiconductor and the strained contact, whose strain energy is the learned potential's, at the chemical potentials given, which are in the middle of any range that is left free, and against the pure element for any added atoms. That with no reservoir has each cell at the potentials that favour it least, of those that the two crystals allow. A relaxation has settled once its forces are under 0.12 eV/Å and the next step promises under 0.03 eV, or once they are under 0.35 eV/Å and two steps have gained under 0.03 eV.", "check_against_measurements": {"summary": "This method failed its comparison with measurements on such contacts. Against 47 published barriers of cleanly laid contacts on III–V crystals, nearly all pure metals and two on an antimony-covered face, it was 0.30 eV off (root mean square), and 0.19 eV too low on average. The difference between two contacts on one crystal was 0.22 eV off, which is worse than the 0.17 eV of predicting none, though the difference between two semiconductors under one metal did beat that. These compounds, the ordered alloys and interface energies are unchecked. So these values are this method's, and aren't known to be a real contact's.", "properties": {}}, "notes": ["arsenic's chemical potential is against its layers as r²SCAN relaxed them, which lie much further apart than in grey arsenic", "every interface is clean and at 0 K; the search lets the outer 3 to 4 Å of each crystal mix, which for a reactive metal can take up most or all of the contact, as that may be only 11 Å thick", "the search is short and can miss the lowest arrangement, and the barriers have no image lowering or band bending", "the k-mesh is shifted to leave out the zone's centre, so states at a band's very edge aren't sampled; a negative barrier means that the Fermi level lies in the band, and its size is rough", "VASP supplied the band edges' small steps from the k-mesh to the true extrema, and the spin–orbit shift"], "caution": "Some of these results are doubtful; see the notes after them.", "electron_barrier_eV": 0.66, "hole_barrier_eV": 0.56, "hse06_band_gap_eV": 1.23, "interface_energy_J_per_m2": -0.04, "interface_energy_with_no_reservoir_J_per_m2": 0.1, "values_are": "means over the cells", "cells_without_a_result": 0, "barrier_standard_error_eV": 0.14, "barrier_standard_error_is": "from these cells' scatter", "chemical_potentials_against_the_elements_eV": {"Ga": -0.45, "As": -0.45, "Pt": -0.05, "Cu": -0.36}, "cells": [{"contact_face": "(110)", "contact_strains_percent": [2.7, 2.7], "area_angstrom2": 45.5, "formula": "As26Cu4Ga29Pt38", "electron_barrier_eV": 0.89, "hole_barrier_eV": 0.34, "interface_energy_J_per_m2": -0.23, "rough_electron_barriers_at_the_semiconductors_upper_and_lower_faces_from_the_field_in_its_middle_eV": [0.73, 1.04], "depth_of_the_deepest_atom_whose_bonding_differs_from_the_bulks_angstrom": 4.0, "k_mesh": [6, 4, 1], "largest_force_eV_per_angstrom": 0.067, "relaxation_settled": true, "thickest_mixed_layer_angstrom": 5.1, "contact_atoms": 42, "contact_atoms_over_3.6_angstrom_from_the_semiconductors": 17, "structure_from_the_learned_potential": {"lattice_angstrom": [[0.0, 5.671, 0.0], [-8.019, 0.0, 0.0], [-2.072, -2.539, 40.607]], "species": ["Pt", "Pt", "Pt", "Pt", "Ga", "Pt", "Pt", "Pt", "As", "As", "Pt", "Pt", "Ga", "Ga", "Ga", "Ga", "As", "As", "As", "As", "Ga", "Ga", "Ga", "Ga", "As", "As", "Ga", "As", "Ga", "As", "Ga", "As", "Ga", "As", "Ga", "As", "Ga", "As", "Ga", "As", "Ga", "As", "Ga", "As", "Ga", "As", "Ga", "As", "Ga", "As", "Ga", "As", "Ga", "As", "As", "As", "Ga", "Ga", "Pt", "Ga", "As", "Pt", "Pt", "As", "Pt", "Ga", "Pt", "Pt", "Ga", "Pt", "Pt", "Cu", "Ga", "Pt", "Pt", "Pt", "Pt", "Pt", "Cu", "Pt", "Pt", "Pt", "Pt", "Pt", "Pt", "Pt", "Cu", "Pt", "Pt", "Pt", "Pt", "Pt", "Pt", "Pt", "Cu", "Pt", "Pt"], "cartesian_positions_angstrom": [[-5.994, 4.447, -17.427], [-1.998, 4.45, -17.427], [-1.992, 1.598, -17.415], [-5.994, 1.593, -17.408], [-3.991, 0.464, -16.378], [-8.006, 2.945, -16.024], [-8.004, 5.822, -16.019], [-3.996, 3.139, -15.975], [-6.083, 4.095, -14.989], [-1.909, 4.093, -14.988], [-2.022, 1.562, -14.473], [-5.982, 1.566, -14.47], [-8.01, 0.453, -13.532], [-4.002, 0.462, -13.517], [-2.005, 2.76, -12.231], [-6.001, 2.761, -12.229], [-8.012, 4.242, -11.96], [-4.003, 4.244, -11.953], [-2.002, 1.43, -10.084], [-6.011, 1.429, -10.084], [-8.017, 5.67, -9.978], [-4.006, 5.67, -9.972], [-2.003, 2.825, -8.052], [-6.013, 2.824, -8.052], [-4.008, 4.24, -7.991], [-8.017, 4.242, -7.995], [-4.01, 0.0, -6.015], [-6.015, 1.418, -6.015], [0.0, 0.0, -6.015], [-2.005, 1.418, -6.015], [-2.005, 2.835, -4.01], [-4.01, 4.253, -4.01], [-6.015, 2.835, -4.01], [0.0, 4.253, -4.01], [0.0, 0.0, -2.005], [-2.005, 1.418, -2.005], [-4.01, 0.0, -2.005], [-6.015, 1.418, -2.005], [-6.015, 2.835, 0.0], [0.0, 4.253, 0.0], [-2.005, 2.835, 0.0], [-4.01, 4.253, 0.0], [-4.01, 0.0, 2.005], [-6.015, 1.418, 2.005], [0.0, 0.0, 2.005], [-2.005, 1.418, 2.005], [-2.005, 2.835, 4.01], [-4.01, 4.253, 4.01], [-6.015, 2.835, 4.01], [0.0, 4.253, 4.01], [0.0, 0.0, 6.015], [-2.005, 1.418, 6.015], [-4.01, 0.0, 6.015], [-6.015, 1.418, 6.015], [-4.03, 4.218, 8.038], [0.062, 4.339, 8.092], [-1.974, 2.732, 8.155], [-6.024, 2.657, 8.226], [-5.938, 0.187, 8.833], [0.026, 0.663, 10.054], [-4.001, 0.715, 10.183], [-2.077, 4.719, 10.122], [-1.975, 1.991, 10.454], [-6.098, 2.999, 11.061], [-6.078, 5.375, 11.71], [-0.492, 4.552, 12.201], [-7.927, 1.941, 12.307], [-4.237, 1.961, 12.31], [-3.644, 4.514, 12.235], [-2.066, 0.437, 13.526], [-2.051, 3.169, 13.637], [-6.082, 3.397, 13.709], [-6.076, 0.616, 13.956], [-0.032, 4.68, 14.903], [-4.102, 4.687, 14.895], [-4.094, 1.847, 15.03], [-0.032, 1.837, 15.03], [-6.075, 3.284, 16.379], [-2.065, 0.408, 16.261], [-6.075, 0.415, 16.429], [-2.066, 3.29, 16.394], [-4.074, 4.698, 17.717], [-0.072, 1.857, 17.716], [-4.06, 1.86, 17.719], [-0.056, 4.695, 17.722], [-2.065, 0.45, 19.059], [-6.074, 3.294, 19.048], [-2.065, 3.289, 19.07], [-6.073, 0.455, 19.115], [-0.077, 1.865, 20.418], [-4.046, 4.713, 20.444], [-0.08, 4.715, 20.447], [-4.049, 1.864, 20.421], [-6.071, 3.276, 21.695], [-2.055, 0.454, 21.826], [-6.07, 0.461, 21.787], [-2.06, 3.282, 21.781]]}, "structure_relaxed_in_r2scan": {"lattice_angstrom": [[0.0, 5.671, 0.0], [-8.019, 0.0, 0.0], [-2.09, -2.582, 40.635]], "species": ["Pt", "Pt", "Pt", "Pt", "Ga", "Pt", "Pt", "Pt", "As", "As", "Pt", "Pt", "Ga", "Ga", "Ga", "Ga", "As", "As", "As", "As", "Ga", "Ga", "Ga", "Ga", "As", "As", "Ga", "As", "Ga", "As", "Ga", "As", "Ga", "As", "Ga", "As", "Ga", "As", "Ga", "As", "Ga", "As", "Ga", "As", "Ga", "As", "Ga", "As", "Ga", "As", "Ga", "As", "Ga", "As", "As", "As", "Ga", "Ga", "Pt", "Ga", "As", "Pt", "Pt", "As", "Pt", "Ga", "Pt", "Pt", "Ga", "Pt", "Pt", "Cu", "Ga", "Pt", "Pt", "Pt", "Pt", "Pt", "Cu", "Pt", "Pt", "Pt", "Pt", "Pt", "Pt", "Pt", "Cu", "Pt", "Pt", "Pt", "Pt", "Pt", "Pt", "Pt", "Cu", "Pt", "Pt"], "cartesian_positions_angstrom": [[-5.957, 4.438, -17.506], [-2.042, 4.437, -17.505], [-2.03, 1.58, -17.447], [-5.97, 1.58, -17.447], [-4.0, 0.401, -16.398], [-8.008, 2.826, -16.123], [-8.011, 5.746, -16.026], [-3.999, 3.103, -15.998], [-6.166, 4.088, -15.099], [-1.825, 4.09, -15.099], [-2.01, 1.602, -14.426], [-5.994, 1.6, -14.428], [-8.013, 0.528, -13.509], [-4.002, 0.516, -13.525], [-2.003, 2.76, -12.19], [-6.005, 2.758, -12.191], [-8.014, 4.258, -11.981], [-4.004, 4.249, -11.996], [-2.002, 1.429, -10.057], [-6.011, 1.43, -10.057], [-8.016, 5.662, -9.973], [-4.006, 5.654, -9.988], [-2.004, 2.828, -8.038], [-6.012, 2.829, -8.038], [-4.008, 4.242, -7.993], [-8.018, 4.24, -7.99], [-4.01, 0.0, -6.015], [-6.015, 1.418, -6.015], [0.0, 0.0, -6.015], [-2.005, 1.418, -6.015], [-2.005, 2.835, -4.01], [-4.01, 4.253, -4.01], [-6.015, 2.835, -4.01], [0.0, 4.253, -4.01], [0.0, 0.0, -2.005], [-2.005, 1.418, -2.005], [-4.01, 0.0, -2.005], [-6.015, 1.418, -2.005], [-6.015, 2.835, 0.0], [0.0, 4.253, 0.0], [-2.005, 2.835, 0.0], [-4.01, 4.253, 0.0], [-4.01, 0.0, 2.005], [-6.015, 1.418, 2.005], [0.0, 0.0, 2.005], [-2.005, 1.418, 2.005], [-2.005, 2.835, 4.01], [-4.01, 4.253, 4.01], [-6.015, 2.835, 4.01], [0.0, 4.253, 4.01], [0.0, 0.0, 6.015], [-2.005, 1.418, 6.015], [-4.01, 0.0, 6.015], [-6.015, 1.418, 6.015], [-4.042, 4.18, 8.015], [0.166, 4.32, 8.044], [-1.937, 2.808, 8.125], [-6.001, 2.592, 8.26], [-5.896, 0.164, 8.922], [-0.03, 0.488, 10.091], [-3.916, 0.749, 10.152], [-2.207, 4.654, 10.216], [-1.919, 1.984, 10.386], [-6.102, 2.907, 11.115], [-6.178, 5.271, 11.762], [-0.566, 4.521, 12.297], [-8.004, 1.898, 12.326], [-4.209, 1.829, 12.342], [-3.724, 4.511, 12.365], [-2.098, 0.441, 13.612], [-2.104, 3.146, 13.707], [-6.103, 3.382, 13.758], [-6.112, 0.603, 13.979], [-0.096, 4.688, 14.952], [-4.107, 4.697, 14.958], [-4.165, 1.872, 15.057], [-0.025, 1.86, 15.052], [-6.1, 3.295, 16.412], [-2.088, 0.434, 16.336], [-6.099, 0.41, 16.433], [-2.089, 3.277, 16.43], [-4.084, 4.694, 17.745], [-0.104, 1.844, 17.728], [-4.064, 1.844, 17.729], [-0.088, 4.691, 17.743], [-2.08, 0.433, 19.081], [-6.09, 3.275, 19.047], [-2.082, 3.286, 19.105], [-6.089, 0.459, 19.113], [-0.106, 1.85, 20.421], [-4.075, 4.706, 20.468], [-0.085, 4.701, 20.464], [-4.046, 1.856, 20.424], [-6.09, 3.253, 21.672], [-2.077, 0.442, 21.801], [-6.09, 0.425, 21.789], [-2.078, 3.277, 21.806]]}}, {"contact_face": "(100)", "contact_strains_percent": [2.7, -3.1], "area_angstrom2": 91.0, "formula": "As52Cu9Ga52Pt75", "electron_barrier_eV": 0.41, "hole_barrier_eV": 0.81, "interface_energy_J_per_m2": 0.04, "rough_electron_barriers_at_the_semiconductors_upper_and_lower_faces_from_the_field_in_its_middle_eV": [0.55, 0.27], "k_mesh": [6, 2, 1], "largest_force_eV_per_angstrom": 0.082, "relaxation_settled": true, "thickest_mixed_layer_angstrom": 2.2, "contact_atoms": 84, "contact_atoms_over_3.6_angstrom_from_the_semiconductors": 41, "structure_from_the_learned_potential": {"lattice_angstrom": [[0.0, 5.671, 0.0], [-16.039, 0.0, 0.0], [-1.118, -0.15, 39.885]], "species": ["Pt", "Pt", "Pt", "Pt", "Pt", "Pt", "Pt", "Pt", "Pt", "Cu", "Cu", "Cu", "Pt", "Pt", "Pt", "Pt", "Pt", "Pt", "Pt", "Ga", "Pt", "Pt", "Pt", "Pt", "As", "Ga", "Ga", "Ga", "As", "As", "As", "Pt", "As", "As", "As", "As", "Ga", "Ga", "Ga", "Ga", "Ga", "Ga", "Ga", "Ga", "As", "As", "As", "As", "Ga", "As", "Ga", "As", "Ga", "As", "Ga", "As", "Ga", "As", "Ga", "As", "Ga", "As", "Ga", "As", "Ga", "As", "Ga", "As", "Ga", "As", "Ga", "As", "Ga", "As", "Ga", "As", "Ga", "As", "Ga", "As", "Ga", "As", "Ga", "As", "Ga", "As", "Ga", "As", "Ga", "As", "Ga", "As", "Ga", "As", "Ga", "As", "Ga", "As", "Ga", "As", "Ga", "As", "Ga", "As", "As", "As", "As", "As", "Ga", "Ga", "Ga", "Ga", "Ga", "Ga", "Ga", "Ga", "As", "As", "As", "As", "As", "As", "Pt", "Pt", "As", "As", "Ga", "Ga", "Pt", "Pt", "Pt", "Pt", "Pt", "Pt", "Pt", "Pt", "Pt", "Pt", "Ga", "Ga", "Cu", "Cu", "Cu", "Pt", "Pt", "Pt", "Pt", "Pt", "Pt", "Pt", "Pt", "Pt", "Pt", "Pt", "Pt", "Pt", "Pt", "Pt", "Pt", "Pt", "Pt", "Pt", "Pt", "Pt", "Pt", "Pt", "Pt", "Cu", "Cu", "Cu", "Pt", "Pt", "Pt", "Pt", "Pt", "Pt", "Pt", "Pt", "Pt", "Pt", "Pt", "Pt", "Pt", "Pt", "Pt", "Pt", "Pt", "Pt"], "cartesian_positions_angstrom": [[-3.566, 1.911, -16.101], [-11.589, 4.764, -16.056], [-0.907, 4.729, -16.114], [-0.906, 1.904, -16.106], [-11.588, 1.926, -16.035], [-14.296, 1.935, -16.073], [-6.208, 4.732, -15.988], [-6.226, 1.917, -15.992], [-8.927, 1.922, -15.951], [-3.542, 4.726, -16.042], [-14.304, 4.744, -16.009], [-8.888, 4.757, -15.912], [-13.006, 0.538, -14.094], [-13.049, 3.328, -14.062], [-4.725, 0.455, -14.012], [-15.703, 0.446, -14.033], [-10.321, 3.362, -13.933], [-7.46, 0.525, -13.917], [-4.637, 3.271, -13.962], [-2.244, 1.835, -13.971], [-10.271, 0.456, -13.887], [-15.814, 3.21, -13.963], [-7.46, 3.309, -13.868], [-2.189, 5.015, -13.726], [-11.913, 4.78, -12.512], [-14.29, 1.909, -12.465], [-5.975, 1.911, -12.396], [-9.126, 1.98, -12.35], [-8.603, 4.78, -12.354], [-0.276, 4.685, -12.165], [-4.012, 4.683, -12.129], [-2.129, 3.053, -11.846], [-14.022, 1.422, -10.09], [-9.96, 1.501, -10.067], [-2.031, 1.488, -10.04], [-6.06, 1.381, -10.022], [-11.976, 5.701, -10.12], [-8.078, 5.64, -9.938], [-0.018, 5.744, -9.899], [-4.02, 5.731, -9.87], [-14.013, 2.853, -8.038], [-2.002, 2.813, -7.999], [-6.012, 2.83, -8.012], [-10.027, 2.849, -8.0], [-12.008, 4.281, -8.086], [-0.004, 4.226, -8.009], [-8.018, 4.21, -7.997], [-4.004, 4.216, -7.991], [-12.029, 0.0, -6.015], [-14.034, 1.418, -6.015], [-8.019, 0.0, -6.015], [-10.024, 1.418, -6.015], [-4.01, 0.0, -6.015], [-6.015, 1.418, -6.015], [0.0, 0.0, -6.015], [-2.005, 1.418, -6.015], [-10.024, 2.835, -4.01], [-12.029, 4.253, -4.01], [-6.015, 2.835, -4.01], [-8.019, 4.253, -4.01], [-2.005, 2.835, -4.01], [-4.01, 4.253, -4.01], [-14.034, 2.835, -4.01], [0.0, 4.253, -4.01], [-8.019, 0.0, -2.005], [-10.024, 1.418, -2.005], [-4.01, 0.0, -2.005], [-6.015, 1.418, -2.005], [0.0, 0.0, -2.005], [-2.005, 1.418, -2.005], [-12.029, 0.0, -2.005], [-14.034, 1.418, -2.005], [-6.015, 2.835, 0.0], [-8.019, 4.253, 0.0], [-2.005, 2.835, 0.0], [-4.01, 4.253, 0.0], [-14.034, 2.835, 0.0], [0.0, 4.253, 0.0], [-10.024, 2.835, 0.0], [-12.029, 4.253, 0.0], [-4.01, 0.0, 2.005], [-6.015, 1.418, 2.005], [0.0, 0.0, 2.005], [-2.005, 1.418, 2.005], [-12.029, 0.0, 2.005], [-14.034, 1.418, 2.005], [-8.019, 0.0, 2.005], [-10.024, 1.418, 2.005], [-2.005, 2.835, 4.01], [-4.01, 4.253, 4.01], [-14.034, 2.835, 4.01], [0.0, 4.253, 4.01], [-10.024, 2.835, 4.01], [-12.029, 4.253, 4.01], [-6.015, 2.835, 4.01], [-8.019, 4.253, 4.01], [0.0, 0.0, 6.015], [-2.005, 1.418, 6.015], [-12.029, 0.0, 6.015], [-14.034, 1.418, 6.015], [-8.019, 0.0, 6.015], [-10.024, 1.418, 6.015], [-4.01, 0.0, 6.015], [-6.015, 1.418, 6.015], [-4.017, 4.228, 8.004], [-16.037, 4.231, 8.006], [-12.048, 4.234, 8.014], [-8.005, 4.236, 8.017], [-10.026, 2.853, 8.022], [-6.008, 2.823, 8.015], [-14.047, 2.824, 8.013], [-2.007, 2.848, 8.025], [-4.06, 5.746, 9.894], [-15.992, 5.749, 9.896], [-7.973, 5.7, 9.96], [-12.082, 5.698, 9.957], [-10.027, 1.366, 10.009], [-2.007, 1.404, 10.042], [-6.03, 1.523, 10.083], [-14.021, 1.524, 10.081], [-4.353, 4.662, 12.167], [-15.693, 4.666, 12.167], [-5.089, 2.333, 12.162], [-14.956, 2.34, 12.164], [-7.792, 4.764, 12.304], [-12.262, 4.763, 12.303], [-10.026, 1.881, 12.362], [-2.005, 1.896, 12.429], [-6.008, 5.76, 13.636], [-14.042, 5.768, 13.638], [-11.436, 3.207, 13.917], [-8.623, 3.211, 13.923], [-0.663, 0.376, 13.94], [-3.347, 0.374, 13.94], [-8.699, 0.466, 13.99], [-11.35, 0.463, 13.99], [-3.408, 3.247, 14.029], [-0.608, 3.252, 14.029], [-6.086, 3.045, 14.294], [-13.974, 3.05, 14.3], [-10.023, 4.643, 15.929], [-4.683, 4.649, 15.964], [-15.371, 4.652, 15.962], [-7.314, 4.624, 15.962], [-12.735, 4.625, 15.964], [-15.351, 1.705, 15.959], [-4.706, 1.703, 15.963], [-10.028, 1.859, 16.001], [-2.01, 4.6, 15.984], [-7.372, 1.742, 16.019], [-12.684, 1.743, 16.02], [-2.01, 1.759, 15.996], [-0.668, 3.172, 17.93], [-11.361, 3.219, 17.985], [-6.02, 3.171, 17.936], [-0.679, 0.337, 17.965], [-11.346, 0.366, 17.996], [-6.025, 0.34, 17.953], [-3.341, 0.333, 17.973], [-14.032, 0.343, 17.953], [-8.707, 0.363, 17.999], [-3.351, 3.169, 17.94], [-14.038, 3.179, 17.937], [-8.694, 3.218, 17.988], [-2.015, 4.576, 19.896], [-12.695, 4.615, 19.932], [-7.366, 4.604, 19.93], [-2.014, 1.758, 19.894], [-12.688, 1.783, 19.913], [-7.37, 1.773, 19.925], [-15.363, 4.601, 19.888], [-10.031, 4.617, 19.972], [-4.695, 4.593, 19.895], [-15.358, 1.771, 19.892], [-10.021, 1.789, 19.979], [-4.696, 1.764, 19.907], [-14.039, 0.366, 21.867], [-8.7, 0.351, 21.953], [-3.357, 0.338, 21.847], [-14.04, 3.194, 21.861], [-8.703, 3.193, 21.949], [-3.359, 3.178, 21.853], [-0.667, 3.186, 21.816], [-11.363, 3.19, 21.924], [-6.044, 3.188, 21.858], [-0.666, 0.346, 21.816], [-11.362, 0.364, 21.92], [-6.042, 0.339, 21.858]]}, "structure_relaxed_in_r2scan": {"lattice_angstrom": [[0.0, 5.671, 0.0], [-16.039, 0.0, 0.0], [-1.106, -0.15, 39.706]], "species": ["Pt", "Pt", "Pt", "Pt", "Pt", "Pt", "Pt", "Pt", "Pt", "Cu", "Cu", "Cu", "Pt", "Pt", "Pt", "Pt", "Pt", "Pt", "Pt", "Ga", "Pt", "Pt", "Pt", "Pt", "As", "Ga", "Ga", "Ga", "As", "As", "As", "Pt", "As", "As", "As", "As", "Ga", "Ga", "Ga", "Ga", "Ga", "Ga", "Ga", "Ga", "As", "As", "As", "As", "Ga", "As", "Ga", "As", "Ga", "As", "Ga", "As", "Ga", "As", "Ga", "As", "Ga", "As", "Ga", "As", "Ga", "As", "Ga", "As", "Ga", "As", "Ga", "As", "Ga", "As", "Ga", "As", "Ga", "As", "Ga", "As", "Ga", "As", "Ga", "As", "Ga", "As", "Ga", "As", "Ga", "As", "Ga", "As", "Ga", "As", "Ga", "As", "Ga", "As", "Ga", "As", "Ga", "As", "Ga", "As", "As", "As", "As", "As", "Ga", "Ga", "Ga", "Ga", "Ga", "Ga", "Ga", "Ga", "As", "As", "As", "As", "As", "As", "Pt", "Pt", "As", "As", "Ga", "Ga", "Pt", "Pt", "Pt", "Pt", "Pt", "Pt", "Pt", "Pt", "Pt", "Pt", "Ga", "Ga", "Cu", "Cu", "Cu", "Pt", "Pt", "Pt", "Pt", "Pt", "Pt", "Pt", "Pt", "Pt", "Pt", "Pt", "Pt", "Pt", "Pt", "Pt", "Pt", "Pt", "Pt", "Pt", "Pt", "Pt", "Pt", "Pt", "Pt", "Cu", "Cu", "Cu", "Pt", "Pt", "Pt", "Pt", "Pt", "Pt", "Pt", "Pt", "Pt", "Pt", "Pt", "Pt", "Pt", "Pt", "Pt", "Pt", "Pt", "Pt"], "cartesian_positions_angstrom": [[-3.565, 1.894, -16.082], [-11.6, 4.77, -16.036], [-0.923, 4.74, -16.074], [-0.921, 1.908, -16.074], [-11.584, 1.926, -15.996], [-14.303, 1.928, -16.026], [-6.206, 4.733, -15.959], [-6.23, 1.917, -15.94], [-8.924, 1.918, -15.927], [-3.548, 4.721, -16.024], [-14.311, 4.741, -15.978], [-8.901, 4.749, -15.922], [-12.991, 0.555, -14.086], [-13.04, 3.322, -14.048], [-4.748, 0.447, -14.0], [-15.671, 0.443, -14.028], [-10.319, 3.371, -13.949], [-7.471, 0.539, -13.926], [-4.64, 3.24, -13.965], [-2.25, 1.889, -13.922], [-10.262, 0.459, -13.883], [-15.798, 3.2, -13.965], [-7.479, 3.303, -13.845], [-2.186, 5.074, -13.684], [-11.904, 4.784, -12.522], [-14.297, 1.913, -12.458], [-5.992, 1.911, -12.389], [-9.158, 2.0, -12.353], [-8.598, 4.798, -12.363], [-0.238, 4.69, -12.177], [-4.036, 4.675, -12.144], [-2.106, 3.105, -11.77], [-14.018, 1.42, -10.076], [-9.963, 1.496, -10.059], [-2.03, 1.483, -10.02], [-6.061, 1.375, -10.01], [-11.974, 5.695, -10.14], [-8.085, 5.636, -9.94], [-0.018, 5.748, -9.915], [-4.016, 5.732, -9.89], [-14.01, 2.854, -8.048], [-2.001, 2.817, -8.006], [-6.008, 2.828, -8.021], [-10.026, 2.851, -8.01], [-12.008, 4.29, -8.086], [-0.002, 4.235, -8.012], [-8.013, 4.214, -7.993], [-4.003, 4.224, -7.995], [-12.029, 0.0, -6.015], [-14.034, 1.418, -6.015], [-8.019, 0.0, -6.015], [-10.024, 1.418, -6.015], [-4.01, 0.0, -6.015], [-6.015, 1.418, -6.015], [0.0, 0.0, -6.015], [-2.005, 1.418, -6.015], [-10.024, 2.835, -4.01], [-12.029, 4.253, -4.01], [-6.015, 2.835, -4.01], [-8.019, 4.253, -4.01], [-2.005, 2.835, -4.01], [-4.01, 4.253, -4.01], [-14.034, 2.835, -4.01], [0.0, 4.253, -4.01], [-8.019, 0.0, -2.005], [-10.024, 1.418, -2.005], [-4.01, 0.0, -2.005], [-6.015, 1.418, -2.005], [0.0, 0.0, -2.005], [-2.005, 1.418, -2.005], [-12.029, 0.0, -2.005], [-14.034, 1.418, -2.005], [-6.015, 2.835, 0.0], [-8.019, 4.253, 0.0], [-2.005, 2.835, 0.0], [-4.01, 4.253, 0.0], [-14.034, 2.835, 0.0], [0.0, 4.253, 0.0], [-10.024, 2.835, 0.0], [-12.029, 4.253, 0.0], [-4.01, 0.0, 2.005], [-6.015, 1.418, 2.005], [0.0, 0.0, 2.005], [-2.005, 1.418, 2.005], [-12.029, 0.0, 2.005], [-14.034, 1.418, 2.005], [-8.019, 0.0, 2.005], [-10.024, 1.418, 2.005], [-2.005, 2.835, 4.01], [-4.01, 4.253, 4.01], [-14.034, 2.835, 4.01], [0.0, 4.253, 4.01], [-10.024, 2.835, 4.01], [-12.029, 4.253, 4.01], [-6.015, 2.835, 4.01], [-8.019, 4.253, 4.01], [0.0, 0.0, 6.015], [-2.005, 1.418, 6.015], [-12.029, 0.0, 6.015], [-14.034, 1.418, 6.015], [-8.019, 0.0, 6.015], [-10.024, 1.418, 6.015], [-4.01, 0.0, 6.015], [-6.015, 1.418, 6.015], [-4.015, 4.239, 8.009], [-16.037, 4.239, 8.009], [-12.043, 4.249, 8.028], [-8.008, 4.248, 8.026], [-10.025, 2.853, 8.038], [-6.014, 2.829, 8.021], [-14.037, 2.829, 8.023], [-2.006, 2.85, 8.038], [-4.062, 5.74, 9.93], [-15.992, 5.741, 9.931], [-7.967, 5.703, 9.991], [-12.085, 5.705, 9.992], [-10.026, 1.369, 10.029], [-2.008, 1.399, 10.047], [-6.029, 1.52, 10.063], [-14.026, 1.52, 10.066], [-4.344, 4.699, 12.213], [-15.7, 4.692, 12.206], [-5.18, 2.4, 12.164], [-14.886, 2.39, 12.168], [-7.784, 4.745, 12.333], [-12.27, 4.747, 12.34], [-10.026, 1.877, 12.402], [-2.006, 1.879, 12.454], [-6.014, 5.816, 13.684], [-14.039, 5.812, 13.691], [-11.438, 3.201, 13.954], [-8.619, 3.203, 13.949], [-0.666, 0.382, 13.97], [-3.35, 0.387, 13.983], [-8.704, 0.453, 14.021], [-11.348, 0.453, 14.022], [-3.415, 3.23, 14.039], [-0.6, 3.235, 14.042], [-6.065, 3.114, 14.363], [-13.986, 3.108, 14.361], [-10.029, 4.642, 15.944], [-4.67, 4.634, 16.013], [-15.383, 4.635, 16.017], [-7.324, 4.614, 15.981], [-12.739, 4.616, 15.987], [-15.341, 1.69, 15.963], [-4.705, 1.694, 15.968], [-10.022, 1.849, 15.985], [-2.005, 4.596, 15.988], [-7.366, 1.728, 16.021], [-12.68, 1.73, 16.035], [-2.004, 1.77, 15.989], [-0.66, 3.174, 17.903], [-11.356, 3.205, 17.96], [-6.028, 3.161, 17.919], [-0.674, 0.346, 17.939], [-11.339, 0.355, 17.981], [-6.026, 0.334, 17.935], [-3.333, 0.347, 17.938], [-14.026, 0.34, 17.946], [-8.704, 0.36, 17.976], [-3.35, 3.17, 17.911], [-14.028, 3.161, 17.939], [-8.692, 3.206, 17.966], [-2.01, 4.587, 19.825], [-12.696, 4.601, 19.884], [-7.363, 4.598, 19.879], [-2.012, 1.77, 19.827], [-12.687, 1.771, 19.872], [-7.364, 1.763, 19.872], [-15.361, 4.595, 19.842], [-10.028, 4.609, 19.893], [-4.69, 4.589, 19.819], [-15.363, 1.767, 19.846], [-10.014, 1.787, 19.916], [-4.702, 1.761, 19.843], [-14.034, 0.363, 21.777], [-8.69, 0.351, 21.847], [-3.346, 0.342, 21.73], [-14.038, 3.186, 21.78], [-8.696, 3.198, 21.837], [-3.353, 3.183, 21.727], [-0.67, 3.192, 21.724], [-11.356, 3.183, 21.814], [-6.038, 3.182, 21.763], [-0.662, 0.352, 21.718], [-11.353, 0.359, 21.8], [-6.033, 0.329, 21.754]]}}, {"contact_face": "(100)", "contact_strains_percent": [2.7, -3.1], "area_angstrom2": 90.9, "formula": "As56Cu9Ga56Pt75", "electron_barrier_eV": 0.69, "hole_barrier_eV": 0.53, "interface_energy_J_per_m2": 0.06, "rough_electron_barriers_at_the_semiconductors_upper_and_lower_faces_from_the_field_in_its_middle_eV": [0.6, 0.79], "k_mesh": [4, 2, 1], "largest_force_eV_per_angstrom": 0.067, "relaxation_settled": true, "thickest_mixed_layer_angstrom": 4.7, "contact_atoms": 84, "contact_atoms_over_3.6_angstrom_from_the_semiconductors": 33, "structure_from_the_learned_potential": {"lattice_angstrom": [[-8.019, 0.0, 0.0], [-4.01, -11.341, 0.0], [2.86, 4.065, 41.247]], "species": ["Cu", "Cu", "Cu", "Pt", "Pt", "Pt", "Pt", "Pt", "Pt", "Pt", "Pt", "Pt", "As", "Ga", "Ga", "Pt", "Ga", "Ga", "Pt", "Pt", "Pt", "Pt", "Pt", "As", "As", "Pt", "As", "Pt", "Ga", "Pt", "Pt", "Pt", "As", "As", "As", "Ga", "Ga", "As", "Ga", "Ga", "Ga", "Ga", "Ga", "As", "As", "As", "As", "Ga", "As", "Ga", "As", "Ga", "As", "Ga", "As", "Ga", "As", "Ga", "As", "Ga", "As", "Ga", "As", "Ga", "As", "Ga", "As", "Ga", "As", "Ga", "As", "Ga", "As", "Ga", "As", "Ga", "As", "Ga", "As", "Ga", "As", "Ga", "As", "Ga", "As", "Ga", "As", "Ga", "As", "Ga", "As", "Ga", "As", "Ga", "As", "Ga", "As", "Ga", "As", "Ga", "As", "Ga", "As", "As", "As", "As", "As", "Ga", "Ga", "Ga", "Ga", "Ga", "Ga", "Ga", "As", "As", "Ga", "As", "As", "As", "Pt", "As", "As", "Pt", "Ga", "As", "Pt", "Pt", "Ga", "Ga", "Ga", "Pt", "As", "Pt", "Pt", "Pt", "Pt", "Ga", "As", "Pt", "Pt", "Ga", "Pt", "Ga", "Pt", "Ga", "As", "As", "Pt", "Pt", "Pt", "Pt", "Pt", "Pt", "Pt", "Pt", "Pt", "Cu", "Cu", "Cu", "Pt", "Pt", "Pt", "Pt", "Pt", "Pt", "Pt", "Pt", "Pt", "Pt", "Pt", "Pt", "Cu", "Cu", "Cu", "Pt", "Pt", "Pt", "Pt", "Pt", "Pt", "Pt", "Pt", "Pt", "Pt", "Pt", "Pt", "Pt", "Pt", "Pt", "Pt", "Pt", "Pt", "Pt", "Pt", "Pt"], "cartesian_positions_angstrom": [[-9.579, -10.206, -15.699], [-5.487, -6.333, -15.645], [-1.405, -2.644, -15.621], [-3.531, -8.318, -15.585], [-3.603, -0.69, -15.558], [-9.521, -6.416, -15.534], [-7.503, -8.348, -15.55], [-7.524, -4.46, -15.45], [-7.556, -0.686, -15.45], [-3.425, -4.422, -15.347], [-5.51, -10.209, -15.39], [-5.644, -2.568, -15.31], [-3.621, -2.471, -13.91], [-5.435, -8.208, -13.918], [-7.493, -10.331, -13.765], [-9.566, -8.523, -13.738], [-9.392, -4.642, -13.706], [-5.6, -4.732, -13.641], [-1.622, -1.034, -13.622], [-7.403, -6.436, -13.563], [-3.62, -6.454, -13.487], [-5.982, 0.037, -13.315], [-5.614, -2.509, -12.354], [-11.232, -9.435, -12.292], [-7.821, -1.216, -12.083], [-8.139, -3.634, -11.729], [-8.293, -7.848, -11.775], [-5.676, -7.397, -11.555], [-3.349, -1.351, -11.425], [-4.135, -4.691, -11.417], [-8.04, -10.36, -11.358], [-9.677, -5.891, -11.364], [-2.244, -3.414, -10.431], [-5.954, -9.564, -10.244], [-6.012, -3.793, -10.181], [-3.672, -6.805, -10.264], [-7.376, -5.89, -10.203], [-10.123, -9.899, -10.024], [-0.092, 0.05, -9.933], [-6.075, -8.551, -8.0], [-9.984, -8.477, -7.994], [-2.169, -2.748, -7.962], [-5.939, -2.646, -7.93], [-4.026, -1.187, -8.173], [-7.98, -7.026, -8.043], [-8.102, -1.431, -7.988], [-4.02, -7.193, -7.916], [-8.019, -5.671, -6.015], [-10.024, -9.924, -6.015], [-4.01, -5.671, -6.015], [-6.015, -9.924, -6.015], [-4.01, 0.0, -6.015], [-6.015, -4.253, -6.015], [0.0, 0.0, -6.015], [-2.005, -4.253, -6.015], [-6.015, -2.835, -4.01], [-8.019, -7.088, -4.01], [-2.005, -2.835, -4.01], [-4.01, -7.088, -4.01], [-6.015, -8.506, -4.01], [-4.01, -1.418, -4.01], [-10.024, -8.506, -4.01], [-8.019, -1.418, -4.01], [-4.01, 0.0, -2.005], [-6.015, -4.253, -2.005], [0.0, 0.0, -2.005], [-2.005, -4.253, -2.005], [-4.01, -5.671, -2.005], [-6.015, -9.924, -2.005], [-8.019, -5.671, -2.005], [-10.024, -9.924, -2.005], [-6.015, -8.506, 0.0], [-4.01, -1.418, 0.0], [-10.024, -8.506, 0.0], [-8.019, -1.418, 0.0], [-2.005, -2.835, 0.0], [-4.01, -7.088, 0.0], [-6.015, -2.835, 0.0], [-8.019, -7.088, 0.0], [-4.01, -5.671, 2.005], [-6.015, -9.924, 2.005], [-8.019, -5.671, 2.005], [-10.024, -9.924, 2.005], [0.0, 0.0, 2.005], [-2.005, -4.253, 2.005], [-4.01, 0.0, 2.005], [-6.015, -4.253, 2.005], [-2.005, -2.835, 4.01], [-4.01, -7.088, 4.01], [-6.015, -2.835, 4.01], [-8.019, -7.088, 4.01], [-10.024, -8.506, 4.01], [-8.019, -1.418, 4.01], [-6.015, -8.506, 4.01], [-4.01, -1.418, 4.01], [0.0, 0.0, 6.015], [-2.005, -4.253, 6.015], [-4.01, 0.0, 6.015], [-6.015, -4.253, 6.015], [-8.019, -5.671, 6.015], [-10.024, -9.924, 6.015], [-4.01, -5.671, 6.015], [-6.015, -9.924, 6.015], [-8.059, -7.14, 7.963], [-4.021, -7.172, 7.956], [-3.997, -1.427, 7.97], [-8.01, -1.382, 8.069], [-6.01, -2.806, 7.971], [-1.995, -2.816, 8.015], [-10.039, -8.595, 8.09], [-6.056, -8.558, 8.124], [-7.997, -5.598, 9.815], [-4.063, -5.739, 9.892], [-3.994, -0.117, 10.012], [-5.996, -4.242, 9.933], [-2.047, -4.292, 10.011], [-7.618, -0.349, 10.279], [-9.9, -9.793, 10.271], [-6.204, -9.777, 10.345], [-4.164, -7.247, 11.818], [-4.139, -9.71, 11.807], [-7.74, -6.786, 11.9], [-4.087, -1.635, 11.936], [-7.987, -9.144, 11.98], [-6.216, -2.966, 12.015], [-1.946, -2.943, 12.121], [-8.061, -1.363, 12.444], [-5.834, -6.262, 13.309], [-6.022, -8.781, 13.538], [-6.433, -0.021, 13.645], [-2.945, -6.601, 13.739], [-3.973, 0.042, 13.732], [-1.453, 0.002, 13.906], [-9.947, -8.953, 13.938], [-7.602, -3.789, 13.932], [-8.527, -6.371, 14.113], [-2.369, -4.197, 14.146], [-3.846, -2.323, 14.796], [-5.729, -3.704, 15.469], [-4.356, -5.782, 15.606], [-4.55, -9.82, 15.64], [-8.195, -9.672, 15.696], [-6.525, -7.717, 15.788], [-8.99, -2.742, 15.851], [-2.506, -0.709, 16.024], [-10.845, -8.006, 16.061], [-6.685, -0.365, 16.237], [-8.471, -6.072, 16.452], [-6.689, -2.476, 17.453], [-8.76, -8.129, 17.702], [-2.662, -6.074, 17.755], [-4.704, -0.421, 17.692], [-6.639, -9.885, 17.768], [-4.658, -7.982, 17.784], [-4.627, -4.187, 17.789], [-0.579, -0.488, 17.822], [-8.721, -4.164, 17.862], [-10.719, -9.881, 17.894], [-6.528, -6.064, 17.903], [-2.7, -2.381, 17.95], [-2.679, -4.219, 19.843], [-6.656, -0.494, 19.771], [-6.682, -8.029, 19.799], [-4.668, -2.309, 19.758], [-4.669, -9.898, 19.812], [-8.679, -6.139, 19.81], [-4.673, -6.109, 19.804], [-8.677, -2.318, 19.83], [-8.676, -9.912, 19.788], [-6.669, -4.173, 19.776], [-2.665, -0.418, 19.784], [-10.689, -8.004, 19.798], [-6.666, -2.313, 21.745], [-6.664, -9.904, 21.775], [-2.659, -6.12, 21.76], [-4.667, -4.182, 21.743], [-0.638, -0.428, 21.784], [-8.675, -8.031, 21.767], [-8.68, -4.21, 21.762], [-4.657, -0.436, 21.771], [-4.652, -8.012, 21.768], [-6.68, -6.13, 21.736], [-2.652, -2.288, 21.81], [-10.661, -9.901, 21.758], [-6.667, -4.208, 23.659], [-2.635, -0.361, 23.781], [-10.675, -7.979, 23.74], [-8.664, -2.278, 23.763], [-8.668, -9.884, 23.784], [-4.677, -6.105, 23.675], [-8.681, -6.124, 23.715], [-4.646, -2.314, 23.738], [-4.631, -9.902, 23.748], [-2.658, -4.254, 23.73], [-6.642, -0.443, 23.731], [-6.68, -8.042, 23.736]]}, "structure_relaxed_in_r2scan": {"lattice_angstrom": [[-8.019, 0.0, 0.0], [-4.01, -11.341, 0.0], [2.796, 4.089, 41.233]], "species": ["Cu", "Cu", "Cu", "Pt", "Pt", "Pt", "Pt", "Pt", "Pt", "Pt", "Pt", "Pt", "As", "Ga", "Ga", "Pt", "Ga", "Ga", "Pt", "Pt", "Pt", "Pt", "Pt", "As", "As", "Pt", "As", "Pt", "Ga", "Pt", "Pt", "Pt", "As", "As", "As", "Ga", "Ga", "As", "Ga", "Ga", "Ga", "Ga", "Ga", "As", "As", "As", "As", "Ga", "As", "Ga", "As", "Ga", "As", "Ga", "As", "Ga", "As", "Ga", "As", "Ga", "As", "Ga", "As", "Ga", "As", "Ga", "As", "Ga", "As", "Ga", "As", "Ga", "As", "Ga", "As", "Ga", "As", "Ga", "As", "Ga", "As", "Ga", "As", "Ga", "As", "Ga", "As", "Ga", "As", "Ga", "As", "Ga", "As", "Ga", "As", "Ga", "As", "Ga", "As", "Ga", "As", "Ga", "As", "As", "As", "As", "As", "Ga", "Ga", "Ga", "Ga", "Ga", "Ga", "Ga", "As", "As", "Ga", "As", "As", "As", "Pt", "As", "As", "Pt", "Ga", "As", "Pt", "Pt", "Ga", "Ga", "Ga", "Pt", "As", "Pt", "Pt", "Pt", "Pt", "Ga", "As", "Pt", "Pt", "Ga", "Pt", "Ga", "Pt", "Ga", "As", "As", "Pt", "Pt", "Pt", "Pt", "Pt", "Pt", "Pt", "Pt", "Pt", "Cu", "Cu", "Cu", "Pt", "Pt", "Pt", "Pt", "Pt", "Pt", "Pt", "Pt", "Pt", "Pt", "Pt", "Pt", "Cu", "Cu", "Cu", "Pt", "Pt", "Pt", "Pt", "Pt", "Pt", "Pt", "Pt", "Pt", "Pt", "Pt", "Pt", "Pt", "Pt", "Pt", "Pt", "Pt", "Pt", "Pt", "Pt", "Pt"], "cartesian_positions_angstrom": [[-9.518, -10.22, -15.715], [-5.42, -6.358, -15.669], [-1.361, -2.643, -15.7], [-3.468, -8.322, -15.617], [-3.558, -0.717, -15.555], [-9.486, -6.426, -15.529], [-7.465, -8.37, -15.571], [-7.474, -4.473, -15.494], [-7.478, -0.713, -15.465], [-3.366, -4.372, -15.289], [-5.446, -10.218, -15.41], [-5.577, -2.598, -15.282], [-3.589, -2.417, -13.772], [-5.393, -8.193, -13.955], [-7.432, -10.373, -13.754], [-9.52, -8.561, -13.743], [-9.312, -4.59, -13.738], [-5.543, -4.715, -13.687], [-1.536, -1.032, -13.71], [-7.346, -6.417, -13.625], [-3.544, -6.477, -13.513], [-5.974, 0.083, -13.302], [-5.627, -2.434, -12.29], [-11.237, -9.352, -12.27], [-7.819, -1.139, -12.093], [-8.184, -3.526, -11.685], [-8.257, -7.738, -11.795], [-5.662, -7.415, -11.565], [-3.81, -1.253, -10.792], [-4.196, -4.678, -11.492], [-8.089, -10.254, -11.38], [-9.691, -5.811, -11.379], [-2.314, -3.373, -10.451], [-5.994, -9.562, -10.262], [-6.098, -3.87, -10.193], [-3.676, -6.763, -10.275], [-7.464, -5.908, -10.131], [-10.158, -9.86, -10.019], [-0.138, 0.084, -9.951], [-6.066, -8.565, -8.019], [-10.007, -8.476, -7.985], [-2.123, -2.825, -7.997], [-6.007, -2.715, -7.963], [-4.04, -1.317, -8.127], [-7.988, -7.06, -8.002], [-8.117, -1.417, -8.007], [-4.03, -7.172, -7.92], [-8.019, -5.671, -6.015], [-10.024, -9.924, -6.015], [-4.01, -5.671, -6.015], [-6.015, -9.924, -6.015], [-4.01, 0.0, -6.015], [-6.015, -4.253, -6.015], [0.0, 0.0, -6.015], [-2.005, -4.253, -6.015], [-6.015, -2.835, -4.01], [-8.019, -7.088, -4.01], [-2.005, -2.835, -4.01], [-4.01, -7.088, -4.01], [-6.015, -8.506, -4.01], [-4.01, -1.418, -4.01], [-10.024, -8.506, -4.01], [-8.019, -1.418, -4.01], [-4.01, 0.0, -2.005], [-6.015, -4.253, -2.005], [0.0, 0.0, -2.005], [-2.005, -4.253, -2.005], [-4.01, -5.671, -2.005], [-6.015, -9.924, -2.005], [-8.019, -5.671, -2.005], [-10.024, -9.924, -2.005], [-6.015, -8.506, 0.0], [-4.01, -1.418, 0.0], [-10.024, -8.506, 0.0], [-8.019, -1.418, 0.0], [-2.005, -2.835, 0.0], [-4.01, -7.088, 0.0], [-6.015, -2.835, 0.0], [-8.019, -7.088, 0.0], [-4.01, -5.671, 2.005], [-6.015, -9.924, 2.005], [-8.019, -5.671, 2.005], [-10.024, -9.924, 2.005], [0.0, 0.0, 2.005], [-2.005, -4.253, 2.005], [-4.01, 0.0, 2.005], [-6.015, -4.253, 2.005], [-2.005, -2.835, 4.01], [-4.01, -7.088, 4.01], [-6.015, -2.835, 4.01], [-8.019, -7.088, 4.01], [-10.024, -8.506, 4.01], [-8.019, -1.418, 4.01], [-6.015, -8.506, 4.01], [-4.01, -1.418, 4.01], [0.0, 0.0, 6.015], [-2.005, -4.253, 6.015], [-4.01, 0.0, 6.015], [-6.015, -4.253, 6.015], [-8.019, -5.671, 6.015], [-10.024, -9.924, 6.015], [-4.01, -5.671, 6.015], [-6.015, -9.924, 6.015], [-8.073, -7.133, 7.96], [-4.031, -7.165, 7.958], [-4.002, -1.432, 7.961], [-8.02, -1.372, 8.076], [-6.022, -2.806, 7.974], [-1.994, -2.821, 8.02], [-10.05, -8.591, 8.093], [-6.069, -8.552, 8.121], [-8.012, -5.612, 9.83], [-4.085, -5.736, 9.906], [-3.997, -0.088, 9.991], [-6.02, -4.249, 9.928], [-2.066, -4.302, 10.005], [-7.594, -0.381, 10.3], [-9.934, -9.797, 10.254], [-6.238, -9.737, 10.349], [-4.183, -7.232, 11.834], [-4.146, -9.687, 11.768], [-7.726, -6.812, 11.915], [-4.138, -1.611, 11.902], [-8.037, -9.161, 11.993], [-6.243, -2.949, 11.994], [-1.984, -2.846, 12.022], [-8.069, -1.358, 12.469], [-5.861, -6.329, 13.365], [-6.086, -8.855, 13.554], [-6.42, -0.037, 13.654], [-2.995, -6.575, 13.791], [-3.967, 0.013, 13.76], [-1.416, 0.048, 13.949], [-9.977, -8.964, 13.946], [-7.47, -3.865, 13.964], [-8.548, -6.415, 14.125], [-2.192, -4.193, 13.991], [-3.718, -2.366, 14.701], [-5.586, -3.728, 15.457], [-4.424, -5.879, 15.714], [-4.498, -9.819, 15.719], [-8.19, -9.729, 15.722], [-6.511, -7.785, 15.806], [-8.95, -2.729, 15.842], [-2.483, -0.736, 16.035], [-10.809, -8.011, 16.107], [-6.668, -0.343, 16.253], [-8.455, -6.039, 16.447], [-6.642, -2.494, 17.403], [-8.73, -8.108, 17.697], [-2.626, -6.062, 17.797], [-4.689, -0.427, 17.705], [-6.621, -9.89, 17.773], [-4.64, -7.969, 17.824], [-4.58, -4.183, 17.81], [-0.556, -0.508, 17.847], [-8.697, -4.145, 17.866], [-10.715, -9.885, 17.948], [-6.527, -6.06, 17.93], [-2.681, -2.384, 17.973], [-2.672, -4.216, 19.863], [-6.64, -0.482, 19.787], [-6.673, -8.016, 19.797], [-4.664, -2.302, 19.774], [-4.662, -9.898, 19.817], [-8.662, -6.124, 19.819], [-4.662, -6.103, 19.821], [-8.664, -2.318, 19.841], [-8.664, -9.904, 19.781], [-6.653, -4.147, 19.776], [-2.658, -0.428, 19.764], [-10.674, -8.012, 19.813], [-6.659, -2.299, 21.759], [-6.665, -9.903, 21.759], [-2.66, -6.118, 21.763], [-4.669, -4.185, 21.752], [-0.646, -0.42, 21.776], [-8.673, -8.021, 21.746], [-8.677, -4.192, 21.76], [-4.642, -0.438, 21.762], [-4.659, -8.021, 21.767], [-6.683, -6.119, 21.735], [-2.658, -2.282, 21.808], [-10.66, -9.905, 21.758], [-6.678, -4.201, 23.653], [-2.627, -0.367, 23.785], [-10.672, -7.976, 23.728], [-8.667, -2.25, 23.751], [-8.651, -9.886, 23.733], [-4.691, -6.121, 23.665], [-8.688, -6.128, 23.691], [-4.656, -2.312, 23.728], [-4.648, -9.892, 23.745], [-2.664, -4.247, 23.717], [-6.655, -0.432, 23.722], [-6.7, -8.042, 23.735]]}}], "notes_on_the_results": {"notes": ["in all of its cells the two crystals have mixed, so the interface isn't abrupt: the barrier there is that of the mixed layer found, and not of the contact's own crystal and face, and the interface energy includes the heat of that reaction, as far as this thin cell and short search let it go", "the search could add or remove atoms at the chemical potentials given, as if from a reservoir, and the interface energy includes what that gained; had the two crystals been their only source, with pure elements left over, the same cells would give 0.10 J/m², or less if those elements reacted in turn", "the calculated gap is 0.2 to 0.4 eV narrower than the measured one"]}, "run_times": ["structure search with the learned potential PET-MAD, 3 runs (97 to 196 atoms): 716 to 1,656 s each on 16 vCPUs (AMD EPYC).", "r²SCAN relaxation in our DFT code (97 atoms): 207 s on 16 vCPUs (Intel Xeon).", "r²SCAN single point in our DFT code (97 atoms): 1,171 s on 16 vCPUs (Intel Xeon).", "r²SCAN relaxation in our DFT code, 2 runs (188 to 196 atoms): 259 to 304 s each on 60 vCPUs (AMD EPYC).", "r²SCAN single point in our DFT code, 2 runs (188 to 196 atoms): 181 to 213 s each on 60 vCPUs (AMD EPYC)."]}